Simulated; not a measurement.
{"formula": "Sr6Bi2AsS", "space_group": "P2_1/c", "property": "magnetic ground state among collinear orders", "method": {"name": "r²SCAN+rVV10", "program": "dft", "known_error": "On metals with no moment on V to Ni or in an f shell in our tests, it told rightly whether a magnet has a net moment or is an antiferromagnet in 4 of 7, gave moments to 7 of 18 that have no magnetic order, and made weak magnets' moments several times too large. Its competing phases and elements may have used any of our builds. Put on one zero, their energies agreed within 0.13 meV per atom in nine of ten, but about one magnetic run in fifty ended in another state."}, "notes": ["The moments are spins alone, and a site's is that within a sphere whose radius is about 0.4 of its atom's shortest bond.", "A label such as Sr1 counts that element's sites, in the structure's order.", "The values with spin–orbit coupling rest on a further run, with no atom moved and the spins started along c. All the others leave it out.", "The polarisation is averaged over about 0.1 eV."], "caution": "Some of these results are doubtful; see the notes after them.", "structure": {"cell": {"a": 7.609, "b": 8.625, "c": 13.474, "beta": 124.27}, "sites": [["Sr", "4e", 0.1275, 0.0444, 0.2518], ["Sr", "4e", 0.239, 0.6911, 0.0591], ["Sr", "4e", 0.3847, 0.1898, 0.0612], ["Bi", "4e", 0.2898, 0.0939, 0.7479], ["As", "2a", 0, 0, 0], ["S", "2d", 0.5, 0, 0.5]], "relaxed_in": "r²SCAN+rVV10", "starting_structure": "a calculated one from the Alexandria database"}, "values": {"magnetic_order": "ferromagnetic", "kind_of_order_is_decided_in_this_method": false, "net_moment_μB_per_formula_unit": 0.98, "magnetisation_T": 0.031, "site_moments_μB": {"Sr1": 0.03}, "spin_polarisation_at_fermi_level_percent": 92, "with_spin_orbit": {"net_spin_moment_μB_per_formula_unit": 0.97}, "without_it_on_the_same_k_points": {"net_spin_moment_μB_per_formula_unit": 0.97}, "list_of_orders": [{"order": "parallel spins", "energy_meV_per_magnetic_atom": 0}, {"order": "no moments", "energy_meV_per_magnetic_atom": 17.2}]}, "ground_state": {"method": "r²SCAN+rVV10", "program": "dft", "energy_above_hull_meV_per_atom": 102}, "notes_on_the_results": {"notes": ["A rougher run with slight opposed spins ended close enough in energy to parallel spins that those may not be the lowest, so the kind of order isn't decided.", "By their coarse meshes of k-points, the list's energies can be several meV off.", "DFT often gives a metal weak moments that the real one lacks, so this one's may not be real.", "This is the lowest state found from 11 collinear starts. The list's distances and energies, per Sr, are from rougher runs with fewer k-points, on the structure relaxed from parallel spins. With the two compared states relaxed and with the full k-points, the best other state lies 16.6 meV per Sr higher. Most of the moment lies outside the spheres of the atoms that count as magnetic, so these energies aren't couplings between those atoms' spins. One rougher run, whose opposed spins are slight within the atomic spheres, ended 4.4 meV per Sr above parallel spins, and isn't counted among the other states. So parallel spins may lead by less or not at all."]}}